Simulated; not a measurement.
{"guest": "O", "face": "NiSi₂(111)", "about": "O on the face and between the atoms under it. That bears on whether it gathers at the face of a growing film of NiSi2, or is buried in it. The face was cut from the crystal with a = 5.44 Å, with Si outermost.", "coverage": "3 O atoms in the cell, or 5.9 on each nm². One goes under the face while the others stay on their sites.", "method": "Plane-wave PAW DFT in VASP 6.6.1, with its usual datasets at 450 eV. rev-vdW-DF2 made the structures, from the proposals of the learned potential PET-MAD. RPBE, BEEF-vdW and r²SCAN+rVV10 are single points on those, with all lengths scaled to each one's own lattice. The face is an ideal one, in a small cell with no other defect, and energies are electronic unless they say otherwise. The slab is Ni16Si32, 10.9 Å thick with its lowest 16 atoms held, in a cell of 0.51 nm² by 24.5 Å. Its k-mesh is 3×3 for structures and 5×5 for energies, which are extrapolated from a Gaussian smearing of 0.2 eV, and have a dipole correction. The slab's runs have no spin, and each state was tested for a magnet from one start in rev-vdW-DF2. Against rev-vdW-DF2's, lengths are +0.8% in RPBE, +0.3% in BEEF-vdW, -1.0% in r²SCAN+rVV10. A depth is measured from the surface that a ball of radius 4 Å traces as it rolls over the film's nuclei. An atom is on the face where that is negative, shallow down to 2.58 Å, and deep from there to 5.16 Å.", "search": "PET-MAD relaxed 64 layers on the lone atom's sites, and DFT 3 of them. The layer is the lowest whose atoms all stay apart and on the face. It was then lowered by 1 move of a single atom to a better site on the face. The atom that goes under is PET-MAD's most weakly bound, among those whose removal moves no other by over 0.9 Å, if there are any. PET-MAD relaxed 480 starts of that atom, on the face and under it, and found 116 minima that leave the other atoms on their sites. DFT relaxed the lowest few of each zone, and also started in up to three shallow holes where PET-MAD has no minimum. A zone's state is the lowest that ended there. Any structure in which whole planes of the film had slid was set aside, even if lower, since these values are for the unfaulted film. PET-MAD then tried 96 bands between near minima, and 48 pushes of the atom. A top is the highest saddle that DFT converged on the lowest route that was found between two states, and was followed down on both sides. A route may begin at any site on the face whose depth is less than −0.8 Å, since moves along the face are taken to be easier. A lower state or route may exist, and a hop this near the face needn't have the bulk's barrier. Last, as a test, each buried state with a film atom over 0.6 Å off its clean site was shaken at random, by about 0.08 Å an atom, and relaxed again. One such shake can miss an unstable state.", "known_errors": ["Our check against measurements, mostly quoted ones, had only lone atoms in pure metals, with no halogen and only two on a lattice site. It added the interstitials' zero-point energies. For the deepest H's energy against the enthalpy of solution in the bulk, in 14 cases (H), rev-vdW-DF2 was off by a mean 0.11 eV (24% of their mean size), and by 21% in the changes between them, which met our mark. The first figure is 42% in RPBE, 52% in BEEF-vdW and 23% in r²SCAN+rVV10. For the face's state against the deepest, beside the enthalpy of segregation, in 15 cases (C, S, Si and H), rev-vdW-DF2 was off by a mean 0.29 eV (23% of their mean size), and by 56% in the changes between them, which missed our mark. The first figure is 25% in RPBE, 25% in BEEF-vdW and 30% in r²SCAN+rVV10. Those on a lattice site were off by 0.70 eV (50%) and 0.75 eV (79%), against measurements that we had marked beforehand as weak.", "For the barriers against measured ones, most of which are of diffusion in the bulk and were set beside the inner hop's, in 15 cases (C, H, N and O), rev-vdW-DF2 was off by a mean 0.24 eV (18% of their mean size), and by 34% in the changes between them, which missed our mark. The first figure is 17% in RPBE, 19% in BEEF-vdW and 19% in r²SCAN+rVV10.", "In random samples, the differences between a case's states and tops moved by a mean 0.01 eV (1% of their mean size) and at most 0.10 eV, in 174 cases, with two more k-points each way in rev-vdW-DF2. Lone atoms' formation energies then moved by a mean 0.01 eV (1% of their mean size) and at most 0.14 eV, in 171 cases. The Bader charges' grid wasn't tested.", "Our DFT code, a second code with its own datasets, differed on the energies between states and tops by a mean 0.02 eV (1% of their mean size) and at most 0.14 eV, in 122 cases, and in r²SCAN+rVV10 by a mean 0.02 eV (1% of their mean size) and at most 0.15 eV, in 122 cases. It didn't repeat the formation energies.", "On lattice sites, a larger slab moved those differences in rev-vdW-DF2 by a mean 0.11 eV (13% of their mean size) and at most 0.53 eV, in 18 cases, and the formation energies by a mean 0.09 eV (5% of their mean size) and at most 0.59 eV, in 20 cases.", "Between the atoms, a larger slab moved those differences in rev-vdW-DF2 by a mean 0.08 eV (4% of their mean size) and at most 0.37 eV, in 9 cases, and the formation energies by a mean 0.05 eV (4% of their mean size) and at most 0.20 eV, in 9 cases.", "With three times the starts, on the same potential, 1 of 119 states and 1 of 15 tops were new or over 0.05 eV lower."], "states": {"on the face": {"mean_formation_energy_eV": {"from": "H2O less H2, in the gas", "rev-vdW-DF2": -0.43, "RPBE": -0.11, "BEEF-vdW": -0.4, "r²SCAN+rVV10": -0.45, "range": "0.34 eV, 98% of their mean size", "signs": "agree"}, "in_rev-vdW-DF2": {"depth_Å": -1.23, "height_over_the_clean_face's_outermost_atoms_Å": 1.45, "nearest_neighbours_Å": {"Si": [1.7, 1.73]}, "nearest_other_guest_Å": 2.64, "bader_charge_e": -1.53, "largest_move_of_a_film_atom_Å": 1.34, "strain_energy_of_the_film_without_its_guests_on_the_structures_mesh_eV": 2.05, "wavenumbers_cm-1": "242 518 601"}}, "shallow": {"in_rev-vdW-DF2": {"height_over_the_clean_face's_outermost_atoms_Å": -0.52, "nearest_neighbours_Å": {"Si": [1.7, 1.72], "Ni": [2.02]}, "nearest_other_guest_Å": 2.63, "bader_charge_e": -1.55, "largest_move_of_a_film_atom_Å": 1.18, "strain_energy_of_the_film_without_its_guests_on_the_structures_mesh_eV": 2.93, "wavenumbers_cm-1": "276 565 670", "it_and_its_neighbours_Å": "O 0.00 0.00 -0.52; Si -0.61 1.22 -1.54; Si -1.19 -0.47 0.62; Ni 2.01 0.12 -0.71; O -0.68 -1.85 1.22; O -1.61 0.95 1.43"}}, "deep": {"energy_over_that_on_the_face_eV": {"rev-vdW-DF2": 1.62, "RPBE": 1.78, "BEEF-vdW": 1.78, "r²SCAN+rVV10": 1.98, "range": "0.36 eV, 20% of their mean size", "signs": "agree"}, "in_rev-vdW-DF2": {"depth_Å": 4.58, "height_over_the_clean_face's_outermost_atoms_Å": -4.92, "nearest_neighbours_Å": {"Si": [1.69, 1.69], "Ni": [1.95]}, "nearest_other_guest_Å": 6.93, "bader_charge_e": -1.58, "largest_move_of_a_film_atom_Å": 0.96, "strain_energy_of_the_film_without_its_guests_on_the_structures_mesh_eV": 3.25, "wavenumbers_cm-1": "189 599 727", "it_and_its_neighbours_Å": "O 0.00 0.00 -4.92; Si 0.52 -0.44 -6.47; Si -1.50 0.74 -4.74; Ni 0.90 -0.61 -3.31; O 0.40 3.09 1.26; O 3.40 -0.83 1.49"}}}, "barriers": {"rates": "By transition-state theory for one atom, at kT/h over the highest in free energy of the top and the two states, with no tunnelling or count of equivalent paths. Only that atom vibrates, harmonically and as in rev-vdW-DF2, with modes under 50 cm⁻¹ raised to that. At a top it has the two modes across its own motion.", "°C": [200, 300, 400], "from the face to the shallow state": {"route": "PET-MAD's route has 5 saddles, of which DFT tried the highest 1.", "inward": {"no_single_barrier_or_rate": "In rev-vdW-DF2 on the structures' mesh, the route passes a minimum 1.39 eV under this state, at a depth of -1.3 Å, from which it has to climb 2.43 eV. That minimum would hold the atom, and the top's height wouldn't give the time that this way takes.", "top_over_this_state_eV": {"rev-vdW-DF2": 1.11, "RPBE": 1.09, "BEEF-vdW": 1.09, "r²SCAN+rVV10": 1.31, "range": "0.22 eV, 19% of their mean size"}}, "outward": {"no_single_barrier_or_rate": "On PET-MAD the route passes a minimum 2.9 eV under this state, at a depth of -1.3 Å, from which it has to climb 2.2 eV. If it is that deep, it would hold the atom, and the top's height wouldn't give the time that this way takes."}, "top_in_rev-vdW-DF2": {"height_over_the_clean_face's_outermost_atoms_Å": -0.22, "nearest_neighbours_Å": {"Si": [1.72, 1.73], "Ni": [2.02]}, "nearest_other_guest_Å": 2.69, "bader_charge_e": -1.54, "largest_move_of_a_film_atom_Å": 1.6, "strain_energy_of_the_film_without_its_guests_on_the_structures_mesh_eV": 2.52, "wavenumbers_cm-1": "281 508", "it_and_its_neighbours_Å": "O 0.00 0.00 -0.22; Si -0.32 1.18 -1.43; Si -1.24 -0.33 0.93; Ni 1.97 0.14 -0.66; O -0.98 -1.66 1.70; O -1.71 1.20 1.47"}, "minima_on_its_two_sides_in_rev-vdW-DF2": {"outer": {"is": "with one of the film's atoms moved by over 1.5 Å", "depth_Å": 0.08}, "inner": {"is": "shallow", "depth_Å": 0.33, "eV_against_the_top_on_the_structures_mesh": -0.2}}}, "from the shallow state to the deep state": "Unknown, which doesn't show that it's high. The search with the potential found no route."}, "doubts": ["Some of these results are doubtful; see the notes after them."], "notes_on_the_results": {"doubts": ["The layer has rebuilt the face, with one of the film's atoms 1.3 Å off its clean site. The film's sites are counted from that form, and other such forms may be lower.", "The state on the face isn't the lowest that was found. A structure with one of the film's atoms moved by over 1.5 Å lies 0.98 eV lower, in rev-vdW-DF2 on the structures' mesh, and such structures weren't sought for themselves.", "The shallow state has a whole plane of the film shifted sideways by 0.4 Å, so its energy may depend on the slab's size.", "The top before the shallow state is mainly a motion of other atoms than the one that goes in, so its prefactors are rough."]}, "run_times": ["rev-vdW-DF2 single points on a crystal at several volumes in VASP (3 atoms): 471 s on 16 vCPUs (AMD EPYC).", "RPBE single points on a crystal at several volumes in VASP (3 atoms): 51 s on 16 vCPUs (AMD EPYC).", "BEEF-vdW single points on a crystal at several volumes in VASP (3 atoms): 430 s on 16 vCPUs (AMD EPYC).", "r²SCAN+rVV10 single points on a crystal at several volumes in VASP (3 atoms): 172 s on 16 vCPUs (AMD EPYC).", "a search with the learned potential PET-MAD, 10 runs (48 to 51 atoms): 23 to 6,465 s each on 16 vCPUs (AMD EPYC, Intel Xeon).", "rev-vdW-DF2 relaxation of a slab in VASP, with the learned potential PET-MAD choosing the steps, 28 runs (48 to 51 atoms): 228 to 1,926 s each on 16 vCPUs (AMD EPYC, Intel Xeon).", "rev-vdW-DF2 single point on a slab in VASP, with Bader's charges by critic2, 7 runs (48 to 51 atoms): 316 to 564 s each on 16 vCPUs (AMD EPYC).", "RPBE, BEEF-vdW and r²SCAN+rVV10 single points on a slab in VASP, 5 runs (48 to 51 atoms): 1,618 to 3,099 s each on 16 vCPUs (AMD EPYC, Intel Xeon).", "rev-vdW-DF2 test for spin in VASP (48 atoms): 600 s on 16 vCPUs (AMD EPYC).", "rev-vdW-DF2 test for spin, force constants of a guest, and single point without it in VASP, 4 runs (51 atoms): 1,090 to 1,287 s each on 16 vCPUs (AMD EPYC, Intel Xeon).", "rev-vdW-DF2 search for a saddle in VASP, with the learned potential PET-MAD choosing the steps (51 atoms): 1,681 s on 16 vCPUs (AMD EPYC).", "rev-vdW-DF2 relaxations from a saddle's two sides in VASP, with the learned potential PET-MAD choosing the steps (51 atoms): 1,201 s on 16 vCPUs (AMD EPYC).", "rev-vdW-DF2 band between two minima in VASP, with the learned potential PET-MAD choosing the steps (51 atoms): 7,722 s on 32 vCPUs (AMD EPYC).", "rev-vdW-DF2 relaxation of a molecule, and its single points in four functionals, in VASP, 2 runs (2 to 3 atoms): 132 to 209 s each on 16 vCPUs (AMD EPYC)."]}